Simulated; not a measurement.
{"formula": "KMg2FeAlSi3O12", "space_group": "P1", "property": "magnetic ground state among collinear orders", "method": {"name": "r²SCAN+U (U = 2.5 eV on Fe)", "program": "dft", "known_error": "On oxides and halides with a U in our tests, it told rightly whether a magnet has a net moment or is an antiferromagnet in 158 of 184, missed measured ordered moments by 0.3 μB on average, and gave an order to 10 of 11 that really have none. Its competing phases and elements may have used any of our builds. Put on one zero, their energies agreed within 0.13 meV per atom in nine of ten, but about one magnetic run in fifty ended in another state."}, "notes": ["The moments are spins alone, and a site's is that within a sphere whose radius is about 0.4 of its atom's shortest bond.", "A label such as O2 counts that element's sites, in the structure's order.", "In our tests on oxides, the gap in r²SCAN with a U missed measured ones by 0.5 eV on average, and was about as often too wide as too narrow."], "caution": "Some of these results are doubtful; see the notes after them.", "structure": {"cell": {"a": 5.241, "b": 5.277, "c": 10.202, "alpha": 85.88, "beta": 81.14, "gamma": 60.61}, "sites": [["K", "1a", 0.0018, 0.0048, -0.0094], ["Mg", "1a", 0.1655, 0.6844, 0.4694], ["Mg", "1a", 0.8438, 0.3288, 0.4685], ["Fe", "1a", 0.4979, 0.0036, 0.4684], ["Al", "1a", 0.6015, 0.6791, 0.1967], ["Si", "1a", 0.2686, 0.3403, 0.1933], ["Si", "1a", 0.411, 0.3317, 0.7449], ["Si", "1a", 0.7463, 0.6674, 0.7451], ["O", "1a", 0.0609, 0.504, 0.8052], ["O", "1a", 0.1771, 0.0109, 0.5651], ["O", "1a", 0.2122, 0.3384, 0.359], ["O", "1a", 0.3724, 0.5741, 0.1407], ["O", "1a", 0.4631, 0.3343, 0.5847], ["O", "1a", 0.5124, 0.0227, 0.1362], ["O", "1a", 0.5411, 0.6791, 0.3723], ["O", "1a", 0.5589, 0.0003, 0.8031], ["O", "1a", 0.5649, 0.4965, 0.8032], ["O", "1a", 0.8053, 0.6655, 0.5858], ["O", "1a", 0.8205, 0.0044, 0.3841], ["O", "1a", 0.9623, 0.4309, 0.139]], "relaxed_in": "r²SCAN+U (U = 2.5 eV on Fe)", "starting_structure": "a calculated one from the Materials Project"}, "values": {"magnetic_order": "antiferromagnetic", "kind_of_order_is_decided_in_this_method": true, "net_moment_μB_per_formula_unit": 0.0, "site_moments_μB": {"Fe": [3.22, -3.22], "O2": [0.04, -0.04], "O3": [0.06, -0.06], "O7": [0.04, -0.04], "O10": [0.04, -0.04], "O11": [0.08, -0.08]}, "list_of_orders": [{"order": "the ground state's order (spins opposed in all of the Fe–Fe pairs at 5.24 Å, none at 5.28 Å, all at 5.31 Å and all at 10.20 Å)", "energy_meV_per_magnetic_atom": -3.3}, {"order": "spins opposed in all of the Fe–Fe pairs at 5.24 Å, none at 5.28 Å, all at 5.31 Å and none at 10.20 Å", "energy_meV_per_magnetic_atom": -3.3}, {"order": "spins opposed in all of the Fe–Fe pairs at 5.24 Å, all at 5.28 Å, none at 5.31 Å and all at 10.20 Å", "energy_meV_per_magnetic_atom": -2.8}, {"order": "spins opposed in all of the Fe–Fe pairs at 5.24 Å, all at 5.28 Å, none at 5.31 Å and none at 10.20 Å", "energy_meV_per_magnetic_atom": -2.8}, {"order": "parallel spins", "energy_meV_per_magnetic_atom": 0}]}, "ground_state": {"method": "r²SCAN+U", "program": "dft", "energy_above_hull_meV_per_atom": 33}, "notes_on_the_results": {"notes": ["By their coarse meshes of k-points, the list's energies can be several meV off.", "Spins are opposed in all of the Fe–Fe pairs at 5.24 Å and in none at 5.28 Å. The spins form alternating (101) layers, 4.4 Å apart.", "This is the lowest state found from nine collinear starts. The list's distances and energies, per Fe, are from rougher runs with fewer k-points, on the structure relaxed from parallel spins. With the full k-points, and relaxed only where that promised a gain, this state lies 3.3 meV per Fe below parallel spins. Relaxing this order promised next to no gain, so its structure is the one to which the parallel start relaxed. The list leaves out further states, from −1.1 up.", "The electrons with a U may settle in several states, and this is the lowest that a search found in this cell."]}}